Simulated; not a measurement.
{"formula": "SrZn2Ti2O7", "space_group": "Imm2", "property": "electric field gradients and quadrupole couplings", "method": {"name": "r²SCAN", "program": "dft", "known_error": "In our tests on 74 crystals, 83 quadrupole couplings of various elements lay typically 10% from the measured ones, and within 25% four times in five, though small ones can be far off."}, "notes": ["The gradients are for atoms at rest. Vzz is the tensor's principal value of largest size. A coupling is the size of eQVzz/h, for the isotope's tabulated quadrupole moment Q (Stone, IAEA, INDC(NDS)-0833, 2021). A site's number counts its element's sites in the structure's order.", "The remaining notes are on the crystal's structure and ground state.", "The gap in r²SCAN is typically 20 to 30% too narrow, by our tests."], "caution": "Some of these results are doubtful; see the notes after them.", "values": {"sites": {"Sr": {"Vzz_1e21_V_per_m2": 3.59, "asymmetry": 0.21, "isotope": "87Sr", "quadrupole_coupling_size_MHz": 26.5, "highest_NQR_line_MHz": 4.4}, "Zn": {"Vzz_1e21_V_per_m2": -4.46, "asymmetry": 0.84, "Vzz_axis": "along a", "isotope": "67Zn", "quadrupole_coupling_size_MHz": 13.2, "highest_NQR_line_MHz": 3.58}, "Ti": {"Vzz_1e21_V_per_m2": -4.51, "asymmetry": 0.97, "isotope": "49Ti", "quadrupole_coupling_size_MHz": 26.9, "highest_NQR_line_MHz": 5.19}, "O1": {"Vzz_1e21_V_per_m2": -3.64, "asymmetry": 0.68, "isotope": "17O", "quadrupole_coupling_size_MHz": 2.26, "highest_NQR_line_MHz": 0.629}, "O2": {"Vzz_1e21_V_per_m2": 2.39, "asymmetry": 0.8, "isotope": "17O", "quadrupole_coupling_size_MHz": 1.48, "highest_NQR_line_MHz": 0.405}, "O3": {"Vzz_1e21_V_per_m2": -2.2, "asymmetry": 0.11, "isotope": "17O", "quadrupole_coupling_size_MHz": 1.36, "highest_NQR_line_MHz": 0.408}, "O4": {"Vzz_1e21_V_per_m2": 3.71, "asymmetry": 0.63, "isotope": "17O", "quadrupole_coupling_size_MHz": 2.29, "highest_NQR_line_MHz": 0.645}}}, "structure": {"cell": {"a": 3.667, "b": 16.133, "c": 4.933}, "sites": [["Sr", "2a", 0, 0, 0], ["Zn", "4d", 0, 0.2736, 0.4591], ["Ti", "4d", 0, 0.3876, 0.9656], ["O", "2b", 0, 0.5, 0.8488], ["O", "4d", 0, 0.1179, 0.3637], ["O", "4d", 0, 0.2668, 0.8646], ["O", "4d", 0, 0.3928, 0.3286]], "relaxed_in": "r²SCAN", "starting_structure": "a calculated one from the Alexandria database"}, "ground_state": {"method": "r²SCAN", "program": "dft", "energy_above_hull_meV_per_atom": 56, "magnetic_order": "none"}, "notes_on_the_results": {"notes": ["Where the asymmetry is near 1, Vzz's sign and axis say little."]}, "run_times": {"this_property": ["r²SCAN single point with electric field gradients (12 atoms, 288 k-points): 26 s on 4 vCPUs (AMD EPYC)."]}}